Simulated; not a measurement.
{"formula": "Rb3Ce2ScTe6", "space_group": "C2/m", "property": "effective masses", "method": {"name": "r²SCAN+rVV10 without spin–orbit coupling or phonons, as the bare bands' conductivity masses, averaged over each edge's carriers at 300 K", "program": "The DFT code and BoltzTraP2 26.3.1"}, "notes": ["A carrier's mass is the harmonic mean over directions.", "The distance to the next band is the least at one k-point, among the states within 0.1 eV of the edge.", "Spin–orbit coupling on its heavy atoms can change the masses markedly.", "The moments are held in their order, which a real crystal may have lost at 300 K. Another order, even of nearly the same energy, can halve or double a heavy mass.", "Values are capped at 50 mₑ. A heavier mass is only rough, and the interpolation's noise can make it far too light.", "Coordinates of k are in the reciprocal axes of the conventional cell.", "The remaining notes are on the crystal's structure and ground state.", "r²SCAN leaves the 4f electron of trivalent Ce at the Fermi level, which can make an insulator a metal. A partly filled 4f shell has several states in r²SCAN, and a calculation can end in one that is up to 0.1 eV per atom above the lowest.", "r²SCAN+rVV10 can choose the wrong magnetic order, or give one to a crystal that really has none."], "caution": "Some of these results are doubtful; see the notes after them.", "values": {"electron_mass_mₑ": 5.2, "electron_masses_by_direction_mₑ": {"at 3° from the normal to the bc plane": 4.7, "along b": 4.8, "at 3° from c": 6.3}, "electron_density_of_states_mass_mₑ": 4.9, "effective_density_of_conduction_states_at_300_K_per_cm3": 2.7e+20, "conduction_bottom_at": "zone-boundary point k = (0, 1, 0)", "distance_to_the_next_conduction_band_of_its_spin_eV": 0.0, "hole_mass_mₑ": "over 50", "hole_masses_by_direction_mₑ": {"at 16° from [10−1]": "over 50", "along b": "over 50", "at 9° from [101]": "over 50"}, "hole_density_of_states_mass_mₑ": 29, "effective_density_of_valence_states_at_300_K_per_cm3": 4e+21, "valence_top_at": "zone-boundary point k = (0, 1, 0)", "distance_to_the_next_valence_band_of_its_spin_eV": 0.73}, "structure": {"cell": {"a": 7.887, "b": 13.661, "c": 8.81, "beta": 107.42}, "sites": [["Rb", "2a", 0, 0, 0], ["Rb", "4g", 0, 0.3272, 0], ["Ce", "4h", 0, 0.1659, 0.5], ["Sc", "2d", 0, 0.5, 0.5], ["Te", "4i", 0.2548, 0, 0.7038], ["Te", "8j", 0.2237, 0.3431, 0.7011]], "relaxed_in": "r²SCAN+rVV10", "starting_structure": "a calculated one from the Alexandria database"}, "ground_state": {"method": "r²SCAN+rVV10", "program": "dft", "energy_above_hull_meV_per_atom": 15, "magnetic_order": "antiferromagnetic"}, "notes_on_the_results": {"notes": ["Holes, whose edge lies at the zone-boundary point k = (0, 1, 0): 4000 mₑ at 16° from [10−1], 4400 along b and 7600 at 9° from [101], with a harmonic mean of 4900. Their density-of-states mass, with all bands and valleys, is 29.4 mₑ. At the edge's own wavevector, the next band of its spin lies 1.15 eV lower. Among the states within 0.1 eV of the edge, that vertical distance falls to about 0.73 eV.", "HSE06 puts the valence top at Γ, so the holes' masses may differ from these.", "The gap of these bands, 0.96 eV, is well under HSE06's, 2.05, so their edges may be other states than the real ones, or have other shapes.", "The conduction band may be cerium's 4f, which r²SCAN misplaces.", "The remaining notes are on the crystal's structure and ground state.", "Beside the open 4f shell of trivalent Ce, the gap in r²SCAN+rVV10 usually opens at the 4f levels, and one of this size was typically a third of HSE06's in our tests."], "on_the_method": {"known_error": "We have no test on magnets or on bands as narrow as its electrons' and holes', whose masses depend strongly on the functional, and whose real carriers often hop as small polarons."}}, "run_times": {"this_property": ["r²SCAN+rVV10 single point with band energies, 5 runs (12 atoms, 100 k-points, spin-polarised): from 3.8 min (bands at 42 k-points) to 7.7 min (bands at 320 k-points) on 16 vCPUs (Intel Xeon), summing to 28 min.", "BoltzTraP2, band interpolation and Boltzmann transport (12 atoms, 14 bands, 499 irreducible k-points): 6 s on 4 vCPUs (Intel Xeon).", "Together these used 7.5 vCPU-hours."]}}